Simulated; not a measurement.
{"formula": "CeIr2", "space_group": "Fd-3m", "property": "relaxed structure and ground state", "method": {"name": "AM05", "program": "VASP 6.6.1", "in_general": "The crystal is relaxed with density functional theory in VASP, a plane-wave PAW code, using AM05, a GGA functional, with spin. DFT starts from a learned potential's guess (PET-MAD or PET-OMat) where that lies near the starting structure, and from the starting structure too where the guess goes far. A few collinear magnetic orders are tried wherever a moment survives, and the relaxation keeps the starting symmetry unless such an order lowers it. All this is at 0 K, for perfectly ordered crystals, without zero-point energy, spin–orbit coupling, a Hubbard U or long-range dispersion forces. VASP gives the energies, forces and stresses, and our own optimiser moves the atoms and the cell, with the stress corrected for the finite cutoff."}, "notes": ["Ce's 4f electrons are in the valence. Functionals often place such levels poorly, and we haven't tested AM05 on them."], "values": {"volume_Å3_per_atom": 17.66, "density_g_per_cm3": 16.45, "formation_energy_eV_per_atom": -0.708, "band_gap_eV": 0.0, "magnetic_order": "none"}, "structure": {"origin_choice": 2, "cell": {"a": 7.511}, "sites": [["Ce", "8a", 0.125, 0.125, 0.125], ["Ir", "16d", 0.5, 0.5, 0.5]], "relaxed_in": "AM05", "starting_structure": "a calculated one from the Materials Project", "before_relaxation": {"space_group": "Fd-3m", "origin_choice": 2, "cell": {"a": 7.595}, "sites": [["Ce", "8a", 0.125, 0.125, 0.125], ["Ir", "16d", 0.5, 0.5, 0.5]]}}, "notes_on_the_results": {"notes": ["Relaxed CeIr₂: space group Fd-3m, 6 atoms in the primitive cell, 17.66 Å³ per atom, 16.45 g/cm³", "Neighbours: Ce has 12 Ir at 3.11 Å and 4 Ce at 3.25 Å. Ir has 6 Ir at 2.66 Å and 6 Ce at 3.11 Å [icosahedron].", "Formation energy: −0.708 eV per atom, from fcc Ce (space group Fm-3m) and fcc Ir (space group Fm-3m).", "Magnetism: no moments. No lower state came from starting with parallel or opposed spins.", "Band gap (AM05): none, so it is a metal. The density of states at the Fermi level, averaged over about 0.1 eV, is 1.71 per eV per atom."]}, "run_times": {"this_calculation": ["VASP, AM05 single point, 8 runs: from 31 s (6 atoms, 6×6×6 k-mesh, light settings) to 4.2 min (12 atoms, 108 k-points, spin-polarised, light settings) on 16 vCPUs, summing to 15 min.", "The learned potential PET-OMat, finite-difference Hessian to precondition DFT's relaxation (6 atoms): 15 s on 4 vCPUs (Intel Xeon).", "VASP, AM05 relaxation (6 atoms, 6×6×6 k-mesh, 3 steps): 1.9 min on 16 vCPUs (AMD EPYC).", "VASP, AM05 single point with band energies (6 atoms, 432 k-points, bands at 45 k-points): 75 s on 16 vCPUs (AMD EPYC).", "Together these used 4.7 vCPU-hours."]}}